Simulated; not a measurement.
{"series": "Core levels after adsorption of the hydrides of group 16 on bare CoSi₂(111), ending in a Si–Co–Si trilayer", "what_changes": "the element", "about": "These values are gathered from the members' own records, and the series may have further members that aren't given here. A pair of members is compared in the methods that have both. The methods disagree on it if two put it in opposite orders, each by more than any stated margin, and it's otherwise too close to tell if one is within that margin. Signs are counted likewise. A percentage is null where the mean size is within the margin. Agreement between methods doesn't show that they're right.", "quantities": [{"quantity": "shift of the named atom's line from the free molecule's, in eV", "methods_and_checks": ["Plane-wave PAW DFT in VASP 6.6.1, as the difference of total energies with and without a core hole, corrected on a surface for the hole's periodic images. Each functional takes the same structure, which r²SCAN+rVV10 in our DFT code relaxed, mostly from a learned potential's proposal. Each element's binding energies are tied to one measured line, so the functionals' agreement on their size shows little, and it's their changes between members that test them. The runs have a frozen core, and on our test molecules r²SCAN's 2p shifts of Al, Si, P and S were on average 6 to 7% larger than all-electron PySCF's, by up to 0.6 eV, and some metals' were off by as large a share or more. A small shift whose initial- and final-state parts nearly cancel can be off by a larger one. A member with unlike atoms of an element gives the sort that its note names. Unless the quantity names an element, that atom can be of another element from one member to the next, as the one that binds comes first. Outside metals each face has its own zero, its vacuum level, so a change of binding energy between faces includes that of their potentials, and spectra wouldn't show it as it stands. Members can differ in their site and coverage, and their own records have the known errors."], "members": [{"member": "H2O", "note": "1s of O in H2O, bonded to 2 H, and to Si of the surface; counted from free H2O's O bonded to 2 H; its sort is unchecked against measurements", "r²SCAN": -0.5, "RPBE": -0.82, "PBEsol": -0.69}, {"member": "H2S", "note": "2p3/2 of S in H2S, bonded to 2 H, and to Co of the surface; counted from free H2S's S bonded to 2 H; its sort is unchecked against measurements", "r²SCAN": -1.04, "RPBE": -1.29, "PBEsol": -1.15}, {"member": "H2Se", "note": "3d5/2 of Se in H2Se, bonded to 2 H, and to Co of the surface; counted from free H2Se's Se bonded to 2 H; its sort is unchecked against measurements", "r²SCAN": -1.06, "RPBE": -1.29, "PBEsol": -1.17}], "agreement": {"margin": 0.1, "all methods": {"on_each_member's_sign": {"agree": 3, "disagree": 0}, "on_each_pair's_order": {"agree": 2, "disagree": 0, "too_close_to_tell": 1}}, "RPBE against r²SCAN": {"on_each_member's_sign": {"agree": 3, "disagree": 0}, "on_each_pair's_order": {"agree": 2, "disagree": 0, "too_close_to_tell": 1}, "mean_difference": -0.267, "mean_absolute_difference_as_percent_of_the_mean_size": 30.8, "mean_absolute_difference_in_changes_between_members_as_percent_of_their_mean_size": 16.1}, "PBEsol against r²SCAN": {"on_each_member's_sign": {"agree": 3, "disagree": 0}, "on_each_pair's_order": {"agree": 2, "disagree": 0, "too_close_to_tell": 1}, "mean_difference": -0.137, "mean_absolute_difference_as_percent_of_the_mean_size": 15.8, "mean_absolute_difference_in_changes_between_members_as_percent_of_their_mean_size": 14.3}}}, {"quantity": "shift from the substrate's own line, of a surface atom that the species has changed, in eV", "methods_and_checks": ["Plane-wave PAW DFT in VASP 6.6.1, as the difference of total energies with and without a core hole, corrected on a surface for the hole's periodic images. Each functional takes the same structure, which r²SCAN+rVV10 in our DFT code relaxed, mostly from a learned potential's proposal. Each element's binding energies are tied to one measured line, so the functionals' agreement on their size shows little, and it's their changes between members that test them. The runs have a frozen core, and on our test molecules r²SCAN's 2p shifts of Al, Si, P and S were on average 6 to 7% larger than all-electron PySCF's, by up to 0.6 eV, and some metals' were off by as large a share or more. A small shift whose initial- and final-state parts nearly cancel can be off by a larger one. A member with unlike atoms of an element gives the sort that its note names. Unless the quantity names an element, that atom can be of another element from one member to the next, as the one that binds comes first. Outside metals each face has its own zero, its vacuum level, so a change of binding energy between faces includes that of their potentials, and spectra wouldn't show it as it stands. Members can differ in their site and coverage, and their own records have the known errors."], "members": [{"member": "H2O", "note": "2p3/2 of surface Si bonded to 3 Co and 3 Si, and to O of the species; its sort is unchecked against measurements", "r²SCAN": 0.17, "RPBE": 0.13, "PBEsol": 0.15}, {"member": "H2S", "note": "2p3/2 of surface Co bonded to 7 Si, and to S of the species; its sort is unchecked against measurements", "r²SCAN": -0.15, "RPBE": -0.16, "PBEsol": -0.14}, {"member": "H2Se", "note": "2p3/2 of surface Co bonded to 7 Si, and to Se of the species; its sort is unchecked against measurements", "r²SCAN": -0.19, "RPBE": -0.2, "PBEsol": -0.18}], "agreement": {"margin": 0.1, "all methods": {"on_each_member's_sign": {"agree": 3, "disagree": 0}, "on_each_pair's_order": {"agree": 2, "disagree": 0, "too_close_to_tell": 1}}, "RPBE against r²SCAN": {"on_each_member's_sign": {"agree": 3, "disagree": 0}, "on_each_pair's_order": {"agree": 2, "disagree": 0, "too_close_to_tell": 1}, "mean_difference": -0.02, "mean_absolute_difference_as_percent_of_the_mean_size": 11.8, "mean_absolute_difference_in_changes_between_members_as_percent_of_their_mean_size": 8.3}, "PBEsol against r²SCAN": {"on_each_member's_sign": {"agree": 3, "disagree": 0}, "on_each_pair's_order": {"agree": 2, "disagree": 0, "too_close_to_tell": 1}, "mean_difference": 0.0, "mean_absolute_difference_as_percent_of_the_mean_size": 7.8, "mean_absolute_difference_in_changes_between_members_as_percent_of_their_mean_size": 8.3}}}]}